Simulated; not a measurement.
{"formula": "C18H6F10", "space_group": "P-1", "property": "effective masses", "method": {"name": "r²SCAN+rVV10 without spin–orbit coupling or phonons, as the bare bands' conductivity masses, averaged over each edge's carriers at 300 K", "program": "The DFT code and BoltzTraP2 26.3.1", "known_error": "We have no test on crystals of molecules, whose masses depend strongly on the functional, and whose real carriers often hop as small polarons."}, "notes": ["A carrier's mass is the harmonic mean over directions.", "The distance to the next band is the least at one k-point, among the states within 0.1 eV of the edge.", "Values are capped at 50 mₑ. A heavier mass is only rough, and the interpolation's noise can make it far too light.", "Coordinates of k are in the reciprocal axes of the conventional cell."], "caution": "The crystal's structure or ground state is in some doubt; see the notes after the results.", "values": {"electron_mass_mₑ": 2.7, "electron_masses_by_direction_mₑ": {"at 9° from [1−11]": 1.0, "at 12° from [10−1]": 15, "at 9° from [110]": 22}, "electron_density_of_states_mass_mₑ": 5.7, "effective_density_of_conduction_states_at_300_K_per_cm3": 3.4e+20, "conduction_bottom_at": "zone-boundary point k = (0, 0.5, 0.5)", "distance_to_the_next_conduction_band_eV": 1.19, "hole_mass_mₑ": 1.4, "hole_masses_by_direction_mₑ": {"at 10° from [1−10]": 0.49, "at 9° from c": 5.5, "at 25° from [110]": "over 50"}, "hole_density_of_states_mass_mₑ": 4.9, "effective_density_of_valence_states_at_300_K_per_cm3": 2.7e+20, "valence_top_at": "zone-boundary point k = (0.5, 0, 0.5)", "distance_to_the_next_valence_band_eV": 0.91}, "structure": {"cell": {"a": 5.757, "b": 8.052, "c": 8.394, "alpha": 78.66, "beta": 76.05, "gamma": 74.28}, "sites": [["C", "2i", 0.007, 0.2749, 0.225], ["C", "2i", 0.0342, 0.9618, 0.2667], ["C", "2i", 0.1126, 0.1059, 0.2854], ["C", "2i", 0.1347, 0.7819, 0.3257], ["C", "2i", 0.1618, -0.0026, 0.8177], ["C", "2i", 0.1862, 0.6909, 0.8575], ["C", "2i", 0.2708, 0.8292, 0.8789], ["C", "2i", 0.3242, 0.716, 0.4072], ["C", "2i", 0.4055, 0.5342, 0.459], ["H", "2i", 0.0453, 0.6905, 0.2998], ["H", "2i", 0.3107, 0.4466, 0.4313], ["H", "2i", 0.4212, 0.8007, 0.4363], ["F", "2i", 0.0882, 0.4066, 0.2483], ["F", "2i", 0.2494, 0.1259, 0.8428], ["F", "2i", 0.2887, 0.5283, 0.9137], ["F", "2i", 0.2954, 0.085, 0.3661], ["F", "2i", 0.4552, 0.8003, 0.9581]], "relaxed_in": "r²SCAN+rVV10", "starting_structure": "a measured one from the Crystallography Open Database"}, "ground_state": {"method": "r²SCAN+rVV10", "program": "dft", "energy_above_hull_meV_per_atom": 364, "magnetic_order": "none"}, "notes_on_the_results": {"notes": ["The valence band comes within 0.02 eV of its top at the zone-boundary point k = (0, 0.5, 0.5) too.", "Holes, whose edge lies at the zone-boundary point k = (0.5, 0, 0.5): 0.49 mₑ at 10° from [1−10], 5.46 at 9° from c and 1200 at 25° from [110], with a harmonic mean of 1.35. Their band comes within 0.02 eV of that edge at the zone-boundary point k = (0, 0.5, 0.5), where the gap counts as direct. Their density-of-states mass, with all bands and valleys, is 4.92 mₑ. At the edge's own wavevector, the next band lies 1.39 eV lower. Among the states within 0.1 eV of the edge, that vertical distance falls to about 0.91 eV.", "The remaining notes are on the crystal's structure and ground state.", "Its volume ends 6% smaller than in the measured structure from which it began. The calculation leaves out thermal and zero-point expansion.", "In our tests on crystals of molecules, so narrow a gap in r²SCAN+rVV10 was typically 25 to 40% narrower than HSE06's, which may itself be too narrow."]}, "run_times": {"this_property": ["r²SCAN+rVV10 single point with band energies, 5 runs (34 atoms, 36 k-points): from 12 s (bands at 85 k-points) to 28 s (bands at 320 k-points) on 16 vCPUs (AMD EPYC), summing to 1.7 min.", "BoltzTraP2, band interpolation and Boltzmann transport (34 atoms, 2 bands, 612 irreducible k-points): 7 s on 4 vCPUs (AMD EPYC).", "Together these used 28 vCPU-minutes."]}}